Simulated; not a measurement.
{"formula": "RbF", "space_group": "Fm-3m", "property": "the optical frequencies, with the atoms that move in each", "method": {"name": "lattice dynamics at Γ, starting from the crystal as relaxed in LAK", "program": "VASP 6.6.1", "run_in": "LAK", "as_run": ["VASP calculated the vibrations at Γ from displacements in LAK, for the relaxed crystal."], "in_general": "The harmonic frequencies at the zone centre of the primitive cell are calculated in the ground state's own method and magnetic order, for a metal or an insulator. They leave out the longitudinal shift, anharmonicity and the rest of the zone, so they can't show that a crystal is stable. Against 15 or more crystals' measurements, r²SCAN's and HSE06's highest frequency was typically 2 or 3% off, more if soft. Our DFT code gives the force constants, or VASP the forces on displaced atoms, from which our own scripts take them. The scripts impose the crystal's symmetry and the acoustic sum rule, and find the modes."}, "notes": ["VASP calculated the vibrations at Γ from displacements in LAK, for the relaxed crystal."], "values": {"lowest_optical_vibration_at_Γ_in_cm⁻¹": 172, "highest_vibration_at_Γ_without_the_longitudinal_shift_in_cm⁻¹": 172}, "structure": {"cell": {"a": 5.597}, "sites": [["Rb", "4a", 0, 0, 0], ["F", "4b", 0.5, 0.5, 0.5]], "relaxed_in": "LAK", "starting_structure": "a measured one from the Crystallography Open Database"}, "notes_on_the_results": {"notes": ["Optical vibrations at Γ in cm⁻¹: 172 (×3). Its kinetic energy is 82% F and 18% Rb. In a polar crystal these are the transverse frequencies.", "Each element's frequency in cm⁻¹, if one of its atoms moved in every primitive cell, all in step, with the other atoms held, as a root mean square over sites and directions: Rb 73 and F 156. That leaves out the forces between an atom and its own copies, the nearest 4.0 Å away, so an atom that moved alone could be far faster. The root mean square of all the frequencies at Γ, with the three acoustic ones as zero, is 122 cm⁻¹."]}, "run_times": {"this_calculation": ["VASP, LAK forces in one displaced cell for Γ phonons, 2 runs (2 atoms, 6×6×6 k-mesh): 24 to 25 s each on 16 vCPUs (AMD EPYC)."]}}